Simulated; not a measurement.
{"formula": "Y20Si12C", "space_group": "P2/m", "property": "electric field gradients and quadrupole couplings", "method": {"name": "r²SCAN", "program": "dft", "known_error": "In our tests on 74 crystals, 83 quadrupole couplings of various elements lay typically 10% from the measured ones, and within 25% four times in five, though small ones can be far off."}, "notes": ["The gradients are for atoms at rest. Vzz is the tensor's principal value of largest size. A site's number counts its element's sites in the structure's order."], "caution": "Some of these results are doubtful; see the notes after them.", "structure": {"cell": {"a": 6.428, "b": 14.641, "c": 8.457, "beta": 90}, "sites": [["Y", "2i", 0, 0.3375, 0], ["Y", "2j", 0.5, 0.3283, 0], ["Y", "2k", 0, 0.1705, 0.5], ["Y", "2l", 0.5, 0.1627, 0.5], ["Y", "2m", 0.226, 0, 0.765], ["Y", "2n", 0.2555, 0.5, 0.2561], ["Y", "4o", 0.2266, 0.1176, 0.1179], ["Y", "4o", 0.252, 0.3785, 0.6214], ["Si", "2m", 0.2382, 0, 0.3992], ["Si", "2n", 0.2597, 0.5, 0.8947], ["Si", "4o", 0.2426, 0.1997, 0.8007], ["Si", "4o", 0.2531, 0.3032, 0.3028], ["C", "1a", 0, 0, 0]], "relaxed_in": "r²SCAN", "starting_structure": "a calculated one from the Materials Project"}, "values": {"sites": {"Y1": {"Vzz_1e21_V_per_m2": -0.83, "asymmetry": 0.99}, "Y2": {"Vzz_1e21_V_per_m2": 1.09, "asymmetry": 0.77}, "Y3": {"Vzz_1e21_V_per_m2": -1.36, "asymmetry": 0.23}, "Y4": {"Vzz_1e21_V_per_m2": 1.64, "asymmetry": 0.42}, "Y5": {"Vzz_1e21_V_per_m2": 7.96, "asymmetry": 0.62}, "Y6": {"Vzz_1e21_V_per_m2": -6.22, "asymmetry": 0.61}, "Y7": {"Vzz_1e21_V_per_m2": 8.0, "asymmetry": 0.46}, "Y8": {"Vzz_1e21_V_per_m2": -5.63, "asymmetry": 0.77}, "Si1": {"Vzz_1e21_V_per_m2": 3.4, "asymmetry": 0.06}, "Si2": {"Vzz_1e21_V_per_m2": 3.18, "asymmetry": 0.12}, "Si3": {"Vzz_1e21_V_per_m2": 3.21, "asymmetry": 0.15}, "Si4": {"Vzz_1e21_V_per_m2": 3.2, "asymmetry": 0.04}, "C": {"Vzz_1e21_V_per_m2": -0.07, "asymmetry": 0.06, "Vzz_axis": "at 32° to its shortest bond (to Y)"}}}, "ground_state": {"method": "r²SCAN", "program": "dft", "energy_above_hull_meV_per_atom": 4, "magnetic_order": "none"}, "notes_on_the_results": {"notes": ["By Löwdin's projections, C's p orbital along the axis of Vzz holds 1.17 electrons, and the two across it 1.14 each on average. These counts move charge from anions to cations, so they compare only between sites with like neighbours, and to about 0.03 electron. In our tests an imbalance of under 0.2 electron followed the gradient poorly.", "At Y1, Y2, Y3, Y4, Y5, Y6, Y7, Y8, Si1, Si2, Si3 and Si4, a coarser mesh of k-points may change the gradient by up to a quarter, or by 0.04 × 10²¹ V/m² where it is small.", "Where the asymmetry is near 1, Vzz's sign and axis say little."]}, "run_times": {"this_property": ["r²SCAN single point with electric field gradients, 2 runs (33 atoms): 24 s (80 k-points) and 38 s (126 k-points) on 16 vCPUs (AMD EPYC).", "r²SCAN single point (33 atoms, 120 k-points): 44 s on 16 vCPUs (AMD EPYC).", "Together these used 28 vCPU-minutes."]}}